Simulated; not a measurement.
{"material": "amorphous Si₂Ta₂O₉ on GaAs", "family": "amorphous insulators on silicon, germanium and other cubic channels", "design": {"channel": "GaAs", "host": "Si", "guest": "Ta", "share": 0.5, "nitrogen": 0}, "what": "one periodic stack of amorphous Si₂Ta₂O₉ and GaAs(001), with two interfaces", "formula": "Ga48Ta20As40O102Si20", "method": "A stack is periodic, with two abrupt interfaces on GaAs(001), and has no native oxide, interlayer, hydrogen or fixed charge. Both of the channel's faces end in Ga. The insulator has just enough extra anions to take the electrons of the faces' cut bonds. The insulator was melted and quenched between the faces by the learned potential PET-MAD, with every mass set to 25 u, under restraints that keep the channel whole, its back bonds free of anions, the anions apart and the film unpolarised. Then r²SCAN relaxed it for up to about eight steps at one k-point, with the channel's inner planes held, and lined up the two sides by the potentials at their atoms. The insulator's edges are medians over 6 cells of the glass alone, which PET-MAD quenched and r²SCAN relaxed. They are from PBE0 with 1/ε∞ of exact exchange, in one snapshot of PET-MAD's zero-point and 300 K vibrations. The channel's edges are HSE06's at r²SCAN's lattice, with the valence edge raised as spin–orbit coupling raises r²SCAN's. The code is our DFT code, but for the channel's lattice and spin–orbit shift and the glass's ε∞, which are VASP's.", "check_against_measurements": {"summary": "This method failed its check, against internal photoemission from one group on 12 channels and photoemission from seven groups on silicon. Between channels, a change in the insulator's conduction edge over the channel's valence edge was 0.68 eV off (root mean square), where 0.5 was allowed and predicting no change gives 0.70. A change of insulator was 0.69 eV off for electrons, against 0.64, and 0.87 for holes, against 0.92. Without silica, both were about twice as far off as predicting no change. Against internal photoemission, the conduction edges of insulators other than silica lay 0.5 eV too low on silicon, on average, and 0.5 eV too high on germanium. Barriers for holes were 0.7 eV too high on average, and Al₂O₃'s and HfO₂'s on silicon 0.9 to 2.3 eV too high. Nine of the alloy channels weren't compared, SiGe among them. The channel's gap, which the barrier for electrons subtracts, is unchecked, as are the density, the permittivity and the bonds.", "properties": {}}, "caveats": ["The potential feels no long-range field, and it sets where the ions near the interface end up, and so the interface's dipole. Melting eight pairs again in r²SCAN moved their mean barriers by up to 0.7 eV, and the standard errors leave that out.", "A stack has a gap if r²SCAN gives it over 0.3 eV at its one k-point. The others are averaged in, and the mean is unsound if they are the majority.", "By our own rule, a cell is partly crystallised if its cations' strongest Bragg peak is over half a perfect crystal's. Glassy ones have 0.15 to 0.4 of it, and some lie between.", "The hybrid's gaps of these glasses can miss those of real films by about 2 eV either way. Silica's is 9.9 eV against a measured 8.9 (Afanas'ev and Stesmans, 2000)."], "this_stack": {"electron_barrier_ev": 1.909, "hole_barrier_ev": 3.619, "r2scan_gap_at_one_k_point_ev": 1.727}, "mean_of_all_stacks": {"electron_barrier_ev": 1.597, "hole_barrier_ev": 3.928, "percent_with_a_gap": 100.0}, "partly_crystallised": false, "strongest_bragg_peak_of_the_cations": 0.192, "mean_atom_of_the_channel_faces": {"bonds_to_insulator_anions": 2.188, "bonds_to_insulator_cations": 0.0, "bonds_along_the_face": 0.0, "share_with_under_four_bonds": 0.0}, "largest_force_left_ev_angstrom": 0.13, "quench_ps": 13.8, "structure_from_learned_potential": {"lattice_angstrom": [[11.336, 0.0, 0.0], [0.0, 11.336, 0.0], [0.0, 0.0, 33.566]], "sites_fractional": [["Ga", 0.9996, 0.9738, 0.4141], ["Ga", 0.2136, 0.2011, 0.426], ["Ga", 0.9975, 0.5108, 0.4164], ["Ga", 0.2089, 0.7181, 0.418], ["Ga", 0.4847, 0.0033, 0.4223], ["Ga", 0.8108, 0.278, 0.4405], ["Ga", 0.5562, 0.5351, 0.4208], ["Ga", 0.7845, 0.7596, 0.4173], ["As", 0.1215, 0.3629, 0.3844], ["As", 0.3719, 0.1335, 0.3797], ["As", 0.1287, 0.8643, 0.3712], ["As", 0.3809, 0.6255, 0.3841], ["As", 0.6453, 0.3728, 0.384], ["As", 0.8724, 0.1286, 0.3858], ["As", 0.6267, 0.8777, 0.3847], ["As", 0.879, 0.6263, 0.3714], ["Ga", 0.9966, 0.2463, 0.3392], ["Ga", 0.2558, 0.0042, 0.3363], ["Ga", 0.0005, 0.7496, 0.332], ["Ga", 0.2538, 0.4963, 0.3407], ["Ga", 0.5054, 0.2613, 0.3399], ["Ga", 0.7485, 0.0038, 0.3403], ["Ga", 0.4999, 0.7526, 0.3395], ["Ga", 0.7452, 0.4957, 0.3363], ["As", 0.125, 0.125, 0.2955], ["As", 0.375, 0.375, 0.2955], ["As", 0.125, 0.625, 0.2955], ["As", 0.375, 0.875, 0.2955], ["As", 0.625, 0.125, 0.2955], ["As", 0.875, 0.375, 0.2955], ["As", 0.625, 0.625, 0.2955], ["As", 0.875, 0.875, 0.2955], ["Ga", 0.0, 0.0, 0.2533], ["Ga", 0.25, 0.25, 0.2533], ["Ga", 0.0, 0.5, 0.2533], ["Ga", 0.25, 0.75, 0.2533], ["Ga", 0.5, 0.0, 0.2533], ["Ga", 0.75, 0.25, 0.2533], ["Ga", 0.5, 0.5, 0.2533], ["Ga", 0.75, 0.75, 0.2533], ["As", 0.125, 0.375, 0.2111], ["As", 0.375, 0.125, 0.2111], ["As", 0.125, 0.875, 0.2111], ["As", 0.375, 0.625, 0.2111], ["As", 0.625, 0.375, 0.2111], ["As", 0.875, 0.125, 0.2111], ["As", 0.625, 0.875, 0.2111], ["As", 0.875, 0.625, 0.2111], ["Ga", 0.0, 0.25, 0.1689], ["Ga", 0.25, 0.0, 0.1689], ["Ga", 0.0, 0.75, 0.1689], ["Ga", 0.25, 0.5, 0.1689], ["Ga", 0.5, 0.25, 0.1689], ["Ga", 0.75, 0.0, 0.1689], ["Ga", 0.5, 0.75, 0.1689], ["Ga", 0.75, 0.5, 0.1689], ["As", 0.125, 0.125, 0.1267], ["As", 0.375, 0.375, 0.1267], ["As", 0.125, 0.625, 0.1267], ["As", 0.375, 0.875, 0.1267], ["As", 0.625, 0.125, 0.1267], ["As", 0.875, 0.375, 0.1267], ["As", 0.625, 0.625, 0.1267], ["As", 0.875, 0.875, 0.1267], ["Ga", 0.0044, 0.9988, 0.0884], ["Ga", 0.2486, 0.2538, 0.083], ["Ga", 0.0009, 0.5008, 0.0844], ["Ga", 0.2563, 0.7448, 0.0845], ["Ga", 0.4942, 0.0096, 0.0832], ["Ga", 0.752, 0.2502, 0.0863], ["Ga", 0.4919, 0.5175, 0.0823], ["Ga", 0.7348, 0.7576, 0.0868], ["As", 0.123, 0.3814, 0.0378], ["As", 0.3604, 0.1227, 0.0397], ["As", 0.1292, 0.8801, 0.0457], ["As", 0.3565, 0.6276, 0.0351], ["As", 0.6326, 0.3859, 0.0453], ["As", 0.8856, 0.1235, 0.0494], ["As", 0.6127, 0.8751, 0.0414], ["As", 0.8623, 0.6316, 0.0493], ["Ga", 0.0112, 0.2279, 0.0022], ["Ga", 0.1896, 0.9746, 0.9843], ["Ga", 0.9761, 0.7734, 0.0129], ["Ga", 0.2448, 0.4598, 0.9813], ["Ga", 0.4803, 0.2758, 0.0125], ["Ga", 0.7684, 0.9897, 0.0114], ["Ga", 0.4519, 0.7899, 0.9963], ["Ga", 0.7659, 0.4983, 0.0028], ["O", 0.3002, 0.4979, 0.8662], ["O", 0.0482, 0.8028, 0.7799], ["O", 0.0394, 0.4078, 0.5117], ["O", 0.1921, 0.3426, 0.9469], ["O", 0.144, 0.0388, 0.4401], ["O", 0.6608, 0.5408, 0.8185], ["O", 0.0659, 0.3871, 0.8471], ["O", 0.0256, 0.5671, 0.8981], ["O", 0.4043, 0.3995, 0.9789], ["O", 0.7194, 0.8097, 0.6638], ["O", 0.1317, 0.1917, 0.8933], ["Ta", 0.4821, 0.2831, 0.5727], ["Ta", 0.7056, 0.383, 0.7994], ["O", 0.6289, 0.4255, 0.6735], ["O", 0.2684, 0.5545, 0.6487], ["Ta", 0.5689, 0.5007, 0.628], ["O", 0.8206, 0.5948, 0.874], ["Ta", 0.0349, 0.006, 0.8062], ["O", 0.9108, 0.6321, 0.8029], ["O", 0.7396, 0.4987, 0.5154], ["O", 0.5023, 0.7375, 0.9486], ["O", 0.7328, 0.7643, 0.8266], ["O", 0.0577, 0.1926, 0.5383], ["O", 0.4239, 0.1209, 0.7594], ["O", 0.183, 0.9046, 0.7037], ["Ta", 0.2046, 0.6017, 0.8906], ["O", 0.7317, 0.6843, 0.9489], ["Si", 0.1904, 0.4461, 0.6323], ["O", 0.0621, 0.4585, 0.6525], ["O", 0.7695, 0.2224, 0.7861], ["O", 0.3829, 0.4649, 0.7919], ["O", 0.6761, 0.562, 0.5916], ["Si", 0.1957, 0.2072, 0.9358], ["Si", 0.6997, 0.6418, 0.8492], ["O", 0.1843, 0.9679, 0.8316], ["O", 0.129, 0.1163, 0.6658], ["O", 0.9595, 0.8928, 0.6767], ["O", 0.561, 0.2716, 0.9589], ["O", 0.6489, 0.005, 0.7481], ["O", 0.3409, 0.0168, 0.6608], ["O", 0.9023, 0.2419, 0.9633], ["Si", 0.9233, 0.4836, 0.6509], ["O", 0.7106, 0.2242, 0.7084], ["O", 0.1102, 0.6275, 0.8344], ["O", 0.4329, 0.1828, 0.6147], ["O", 0.2548, 0.0027, 0.5086], ["O", 0.2683, 0.7596, 0.8013], ["O", 0.6887, 0.2716, 0.4744], ["O", 0.3587, 0.9191, 0.4423], ["Ta", 0.9605, 0.5262, 0.843], ["O", 0.8203, 0.7744, 0.7416], ["Ta", 0.2946, 0.509, 0.7471], ["Si", 0.7911, 0.5539, 0.4748], ["O", 0.4953, 0.4241, 0.5377], ["O", 0.909, 0.0414, 0.9216], ["O", 0.4915, 0.5375, 0.4692], ["Si", 0.6264, 0.1448, 0.9465], ["O", 0.4907, 0.6329, 0.6466], ["O", 0.91, 0.1043, 0.7115], ["Si", 0.7286, 0.3636, 0.7011], ["O", 0.889, 0.8999, 0.9846], ["O", 0.7123, 0.4247, 0.7452], ["Ta", 0.0544, 0.0158, 0.7003], ["Ta", 0.1611, 0.5024, 0.5298], ["O", 0.4417, 0.4173, 0.6108], ["O", 0.8631, 0.452, 0.4484], ["O", 0.0025, 0.6738, 0.9714], ["Ta", 0.4086, 0.3748, 0.8407], ["Si", 0.0399, 0.2536, 0.8624], ["O", 0.0937, 0.621, 0.4412], ["O", 0.8712, 0.9826, 0.7774], ["O", 0.5526, 0.1888, 0.5324], ["O", 0.8547, 0.3943, 0.681], ["O", 0.4582, 0.3051, 0.4721], ["Si", 0.9677, 0.2789, 0.5143], ["Ta", 0.7785, 0.1105, 0.7456], ["O", 0.4116, 0.8905, 0.7218], ["Ta", 0.3122, 0.8735, 0.8425], ["O", 0.2196, 0.0872, 0.5856], ["O", 0.3233, 0.2663, 0.5501], ["Si", 0.3934, 0.0156, 0.9305], ["O", 0.3192, 0.2527, 0.8372], ["O", 0.8487, 0.4914, 0.9579], ["Ta", 0.4858, 0.9825, 0.7608], ["Si", 0.3613, 0.6472, 0.6669], ["O", 0.8945, 0.6174, 0.6651], ["Si", 0.9534, 0.9161, 0.9386], ["O", 0.2559, 0.3838, 0.7207], ["O", 0.0937, 0.9106, 0.9459], ["O", 0.8825, 0.655, 0.4881], ["O", 0.1106, 0.6538, 0.524], ["O", 0.5492, 0.0857, 0.4623], ["O", 0.5811, 0.5127, 0.9461], ["Si", 0.8668, 0.1792, 0.9223], ["O", 0.3502, 0.931, 0.9691], ["O", 0.0912, 0.0447, 0.7556], ["Ta", 0.217, 0.1549, 0.5295], ["O", 0.857, 0.3058, 0.5431], ["O", 0.2715, 0.748, 0.8805], ["O", 0.1533, 0.5951, 0.7598], ["O", 0.7245, 0.1765, 0.9142], ["Si", 0.2378, 0.949, 0.4643], ["O", 0.6991, 0.6257, 0.4447], ["O", 0.992, 0.8729, 0.5218], ["O", 0.4471, 0.9163, 0.8121], ["O", 0.8497, 0.4098, 0.826], ["O", 0.3787, 0.6144, 0.7136], ["O", 0.1768, 0.4753, 0.5838], ["Ta", 0.8506, 0.7692, 0.6859], ["Si", 0.1417, 0.7002, 0.7923], ["Ta", 0.8946, 0.6371, 0.9319], ["O", 0.6796, 0.1025, 0.9877], ["O", 0.9195, 0.8444, 0.4411], ["O", 0.4643, 0.3705, 0.8969], ["O", 0.3663, 0.9551, 0.8889], ["O", 0.6007, 0.6595, 0.8834], ["O", 0.2961, 0.47, 0.5004], ["O", 0.0219, 0.1577, 0.8267], ["Si", 0.5647, 0.2099, 0.4838], ["O", 0.9395, 0.2312, 0.4708], ["Si", 0.4374, 0.4323, 0.4944], ["O", 0.1726, 0.819, 0.465], ["Ta", 0.7631, 0.4274, 0.5665], ["O", 0.9151, 0.256, 0.8857], ["O", 0.6489, 0.3347, 0.5922], ["Si", 0.3142, 0.8991, 0.686], ["Ta", 0.871, 0.8015, 0.7957], ["Ta", 0.2735, 0.1467, 0.6325], ["O", 0.2374, 0.58, 0.9444], ["O", 0.882, 0.4613, 0.6047], ["Ta", 0.0143, 0.7613, 0.4878], ["O", 0.5673, 0.3244, 0.822], ["O", 0.9459, 0.8926, 0.8377], ["O", 0.3222, 0.7806, 0.6595], ["O", 0.5312, 0.0494, 0.9318], ["Si", 0.4991, 0.3964, 0.9411], ["O", 0.9079, 0.8028, 0.9142], ["O", 0.3219, 0.1392, 0.9352], ["O", 0.2349, 0.3122, 0.6358], ["O", 0.2231, 0.227, 0.479], ["Si", 0.6024, 0.6521, 0.9319], ["O", 0.1316, 0.1346, 0.9743]]}, "structure_after_r2scan": {"lattice_angstrom": [[11.336, 0.0, 0.0], [0.0, 11.336, 0.0], [0.0, 0.0, 33.566]], "sites_fractional": [["Ga", 0.9984, 0.9682, 0.413], ["Ga", 0.2126, 0.1966, 0.4245], ["Ga", 0.9957, 0.5055, 0.416], ["Ga", 0.2084, 0.713, 0.4163], ["Ga", 0.4843, 0.9967, 0.4193], ["Ga", 0.8044, 0.2749, 0.4382], ["Ga", 0.5553, 0.5324, 0.4208], ["Ga", 0.7843, 0.7555, 0.4177], ["As", 0.1204, 0.3587, 0.3841], ["As", 0.3714, 0.1314, 0.3786], ["As", 0.1285, 0.8603, 0.3701], ["As", 0.3818, 0.6222, 0.3838], ["As", 0.6452, 0.3705, 0.3838], ["As", 0.8719, 0.1233, 0.3849], ["As", 0.6278, 0.8728, 0.3837], ["As", 0.8779, 0.6232, 0.3715], ["Ga", 0.9947, 0.2436, 0.3387], ["Ga", 0.2542, 0.0025, 0.336], ["Ga", 0.9977, 0.7468, 0.3319], ["Ga", 0.2523, 0.494, 0.3406], ["Ga", 0.5056, 0.2599, 0.3396], ["Ga", 0.7482, 0.0013, 0.3396], ["Ga", 0.4989, 0.7502, 0.339], ["Ga", 0.7442, 0.4944, 0.3361], ["As", 0.125, 0.125, 0.2955], ["As", 0.375, 0.375, 0.2955], ["As", 0.125, 0.625, 0.2955], ["As", 0.375, 0.875, 0.2955], ["As", 0.625, 0.125, 0.2955], ["As", 0.875, 0.375, 0.2955], ["As", 0.625, 0.625, 0.2955], ["As", 0.875, 0.875, 0.2955], ["Ga", 0.0, 0.0, 0.2533], ["Ga", 0.25, 0.25, 0.2533], ["Ga", 0.0, 0.5, 0.2533], ["Ga", 0.25, 0.75, 0.2533], ["Ga", 0.5, 0.0, 0.2533], ["Ga", 0.75, 0.25, 0.2533], ["Ga", 0.5, 0.5, 0.2533], ["Ga", 0.75, 0.75, 0.2533], ["As", 0.125, 0.375, 0.2111], ["As", 0.375, 0.125, 0.2111], ["As", 0.125, 0.875, 0.2111], ["As", 0.375, 0.625, 0.2111], ["As", 0.625, 0.375, 0.2111], ["As", 0.875, 0.125, 0.2111], ["As", 0.625, 0.875, 0.2111], ["As", 0.875, 0.625, 0.2111], ["Ga", 0.0, 0.25, 0.1689], ["Ga", 0.25, 0.0, 0.1689], ["Ga", 0.0, 0.75, 0.1689], ["Ga", 0.25, 0.5, 0.1689], ["Ga", 0.5, 0.25, 0.1689], ["Ga", 0.75, 0.0, 0.1689], ["Ga", 0.5, 0.75, 0.1689], ["Ga", 0.75, 0.5, 0.1689], ["As", 0.125, 0.125, 0.1267], ["As", 0.375, 0.375, 0.1267], ["As", 0.125, 0.625, 0.1267], ["As", 0.375, 0.875, 0.1267], ["As", 0.625, 0.125, 0.1267], ["As", 0.875, 0.375, 0.1267], ["As", 0.625, 0.625, 0.1267], ["As", 0.875, 0.875, 0.1267], ["Ga", 0.0052, 0.9982, 0.0878], ["Ga", 0.2506, 0.2492, 0.0823], ["Ga", 0.0033, 0.4969, 0.084], ["Ga", 0.2577, 0.7425, 0.0843], ["Ga", 0.4952, 0.007, 0.0835], ["Ga", 0.7508, 0.2516, 0.0852], ["Ga", 0.4936, 0.5136, 0.0822], ["Ga", 0.7371, 0.7551, 0.087], ["As", 0.1188, 0.3697, 0.0364], ["As", 0.3606, 0.1141, 0.0391], ["As", 0.1297, 0.8759, 0.0451], ["As", 0.3539, 0.6181, 0.0356], ["As", 0.6334, 0.3878, 0.0426], ["As", 0.8819, 0.1192, 0.0483], ["As", 0.6096, 0.8674, 0.0419], ["As", 0.8626, 0.6252, 0.0498], ["Ga", 0.0059, 0.2152, 0.9992], ["Ga", 0.1825, 0.9567, 0.9813], ["Ga", 0.9786, 0.7625, 0.0138], ["Ga", 0.2403, 0.4393, 0.9799], ["Ga", 0.4827, 0.2663, 0.0138], ["Ga", 0.7679, 0.9774, 0.0123], ["Ga", 0.4516, 0.7768, 0.9973], ["Ga", 0.7613, 0.5106, 0.9993], ["O", 0.3018, 0.4703, 0.8637], ["O", 0.0481, 0.7769, 0.7796], ["O", 0.0372, 0.3971, 0.5096], ["O", 0.187, 0.3251, 0.9442], ["O", 0.1441, 0.0339, 0.438], ["O", 0.6579, 0.5116, 0.8229], ["O", 0.0658, 0.3617, 0.8462], ["O", 0.0332, 0.5428, 0.8986], ["O", 0.3982, 0.3781, 0.9778], ["O", 0.7133, 0.783, 0.6645], ["O", 0.1259, 0.1681, 0.8924], ["Ta", 0.4787, 0.2633, 0.571], ["Ta", 0.7057, 0.3572, 0.7998], ["O", 0.6255, 0.3958, 0.6734], ["O", 0.2655, 0.5263, 0.6478], ["Ta", 0.5663, 0.4735, 0.628], ["O", 0.8268, 0.5677, 0.8755], ["Ta", 0.0369, 0.9789, 0.8052], ["O", 0.9122, 0.606, 0.8029], ["O", 0.7389, 0.4934, 0.5151], ["O", 0.5116, 0.7217, 0.9512], ["O", 0.7347, 0.7343, 0.8267], ["O", 0.0514, 0.1797, 0.5353], ["O", 0.4204, 0.0954, 0.754], ["O", 0.1824, 0.879, 0.7016], ["Ta", 0.2126, 0.578, 0.8888], ["O", 0.7341, 0.6392, 0.9572], ["Si", 0.185, 0.4213, 0.6306], ["O", 0.0572, 0.4331, 0.6512], ["O", 0.7711, 0.198, 0.7859], ["O", 0.3809, 0.428, 0.7898], ["O", 0.6692, 0.5431, 0.5919], ["Si", 0.1911, 0.1887, 0.9345], ["Si", 0.7046, 0.6149, 0.8517], ["O", 0.1848, 0.9385, 0.8307], ["O", 0.1268, 0.0886, 0.6637], ["O", 0.9554, 0.8678, 0.6755], ["O", 0.5593, 0.2535, 0.9589], ["O", 0.6485, 0.9808, 0.7462], ["O", 0.3368, 0.9859, 0.6557], ["O", 0.9048, 0.2196, 0.9576], ["Si", 0.9188, 0.4601, 0.6507], ["O", 0.7113, 0.1991, 0.7087], ["O", 0.111, 0.6072, 0.8353], ["O", 0.4296, 0.1588, 0.612], ["O", 0.258, 0.9947, 0.5058], ["O", 0.2699, 0.7353, 0.7997], ["O", 0.6856, 0.2661, 0.4737], ["O", 0.3575, 0.9123, 0.4386], ["Ta", 0.9619, 0.5016, 0.8433], ["O", 0.8209, 0.7504, 0.7417], ["Ta", 0.2873, 0.4791, 0.7471], ["Si", 0.7896, 0.5493, 0.4745], ["O", 0.4944, 0.4064, 0.5367], ["O", 0.8939, 0.0137, 0.9184], ["O", 0.4903, 0.5266, 0.4691], ["Si", 0.6236, 0.1275, 0.9455], ["O", 0.4882, 0.6036, 0.6486], ["O", 0.91, 0.0797, 0.7112], ["Si", 0.7263, 0.3385, 0.7016], ["O", 0.8872, 0.8847, 0.985], ["O", 0.7092, 0.4009, 0.7456], ["Ta", 0.0524, 0.989, 0.6986], ["Ta", 0.159, 0.4897, 0.5288], ["O", 0.4373, 0.3945, 0.6098], ["O", 0.86, 0.4482, 0.4474], ["O", 0.015, 0.6611, 0.9721], ["Ta", 0.4091, 0.3426, 0.8397], ["Si", 0.0376, 0.227, 0.8601], ["O", 0.0931, 0.6169, 0.4395], ["O", 0.8714, 0.9576, 0.7773], ["O", 0.549, 0.1729, 0.5298], ["O", 0.8518, 0.3714, 0.6813], ["O", 0.4548, 0.2937, 0.4702], ["Si", 0.9637, 0.269, 0.5117], ["Ta", 0.7796, 0.0849, 0.7458], ["O", 0.4129, 0.8645, 0.7177], ["Ta", 0.3175, 0.8501, 0.8411], ["O", 0.2128, 0.0689, 0.5829], ["O", 0.3198, 0.2507, 0.5487], ["Si", 0.3897, 0.9983, 0.9291], ["O", 0.3205, 0.2199, 0.8371], ["O", 0.8706, 0.4691, 0.9618], ["Ta", 0.4843, 0.9582, 0.7572], ["Si", 0.3569, 0.6182, 0.667], ["O", 0.8922, 0.5938, 0.6653], ["Si", 0.9434, 0.8938, 0.9382], ["O", 0.2435, 0.3606, 0.7182], ["O", 0.0853, 0.8936, 0.943], ["O", 0.882, 0.6501, 0.4871], ["O", 0.1096, 0.6415, 0.5225], ["O", 0.5527, 0.0776, 0.4588], ["O", 0.5722, 0.4905, 0.9444], ["Si", 0.8598, 0.1537, 0.9185], ["O", 0.3441, 0.9138, 0.9669], ["O", 0.0907, 0.0138, 0.7541], ["Ta", 0.2116, 0.143, 0.5271], ["O", 0.8526, 0.2952, 0.5405], ["O", 0.2863, 0.7211, 0.8783], ["O", 0.1484, 0.567, 0.761], ["O", 0.717, 0.1595, 0.9115], ["Si", 0.2383, 0.943, 0.4614], ["O", 0.697, 0.6215, 0.4446], ["O", 0.9969, 0.8654, 0.521], ["O", 0.4479, 0.8938, 0.8088], ["O", 0.8512, 0.3877, 0.8247], ["O", 0.369, 0.588, 0.714], ["O", 0.1709, 0.4555, 0.5826], ["Ta", 0.8461, 0.7449, 0.6858], ["Si", 0.1428, 0.6755, 0.7924], ["Ta", 0.911, 0.6095, 0.9341], ["O", 0.6845, 0.0866, 0.9852], ["O", 0.9202, 0.8394, 0.4404], ["O", 0.4626, 0.3436, 0.8958], ["O", 0.3674, 0.9369, 0.8869], ["O", 0.614, 0.6455, 0.8872], ["O", 0.295, 0.4579, 0.4999], ["O", 0.0296, 0.1336, 0.8233], ["Si", 0.563, 0.1999, 0.4817], ["O", 0.9343, 0.2253, 0.4679], ["Si", 0.4358, 0.42, 0.4935], ["O", 0.1717, 0.814, 0.463], ["Ta", 0.7577, 0.4132, 0.5652], ["O", 0.9079, 0.223, 0.8799], ["O", 0.6457, 0.3163, 0.5908], ["Si", 0.3124, 0.8717, 0.683], ["Ta", 0.8712, 0.775, 0.796], ["Ta", 0.2701, 0.1217, 0.6299], ["O", 0.2457, 0.558, 0.9422], ["O", 0.8748, 0.4411, 0.6046], ["Ta", 0.0168, 0.7535, 0.4869], ["O", 0.5676, 0.2934, 0.8211], ["O", 0.9456, 0.8678, 0.8373], ["O", 0.3172, 0.7507, 0.6576], ["O", 0.5272, 0.0315, 0.9318], ["Si", 0.4928, 0.3731, 0.9403], ["O", 0.895, 0.7752, 0.9166], ["O", 0.3174, 0.1213, 0.9325], ["O", 0.2298, 0.2872, 0.6333], ["O", 0.2181, 0.2201, 0.4778], ["Si", 0.6049, 0.6288, 0.9351], ["O", 0.1288, 0.118, 0.9731]]}, "definitions": "The barrier for holes is the channel's valence edge less the insulator's, and that for electrons is the insulator's conduction edge less the channel's. By our own rule, the glass's valence edge passes over one filled level for every 20 anions, which in oxides usually puts it 0.2 to 0.7 eV under the highest, and with nitrogen can put it further. Its conduction edge passes over up to as many empty levels that are spread over fewer than ten atoms.", "run_times": ["r²SCAN and HSE06 on the channel's crystal in our DFT code (8 atoms): 46 s on 16 vCPUs (Intel Xeon).", "melt, quench and vibrations of the glass with PET-MAD, 6 runs (104 atoms): 1,718 to 2,191 s each on 4 vCPUs (AMD EPYC).", "r²SCAN relaxation of the glass in our DFT code, 6 runs (104 atoms): 182 to 539 s each on 16 vCPUs (AMD EPYC, Intel Xeon).", "levels of the glass in our DFT code, once with HSE06 and twice with dielectric-dependent PBE0, 6 runs (104 atoms): 229 to 577 s each on 16 vCPUs (AMD EPYC, Intel Xeon).", "melt and quench of the insulator on the channel with PET-MAD, 10 runs (230 atoms): 850 to 1,255 s each on 16 vCPUs (AMD EPYC, Intel Xeon).", "r²SCAN relaxation of the stack in our DFT code, 10 runs (230 atoms): 237 to 478 s each on 16 vCPUs (AMD EPYC, Intel Xeon)."]}